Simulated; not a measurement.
{"formula": "Sr2Pt6SnSi", "space_group": "C2/m", "property": "electric field gradients and quadrupole couplings", "method": {"name": "r²SCAN", "program": "dft", "known_error": "These runs use's own PAW data, which differ from the ground state's."}, "notes": ["The gradients are for atoms at rest. Vzz is the tensor's principal value of largest size. A coupling is the size of eQVzz/h, for the isotope's tabulated quadrupole moment Q (Stone, IAEA, INDC(NDS)-0833, 2021). A site's number counts its element's sites in the structure's order.", "Spin–orbit coupling is left out, which can move the gradients at and beside Pt and Sn. In our tests it moved some heavy elements' by next to nothing, and Bi's in Bi₂Se₃ by over half."], "caution": "Some of these results are doubtful; see the notes after them.", "structure": {"cell": {"a": 12.008, "b": 5.597, "c": 8.379, "beta": 129.94}, "sites": [["Sr", "4i", 0.2525, 0, 0.7995], ["Pt", "4i", 0.2545, 0, 0.3801], ["Pt", "8j", 0.0245, 0.2499, 0.2907], ["Sn", "2a", 0, 0, 0], ["Si", "2d", 0, 0.5, 0.5]], "relaxed_in": "r²SCAN", "starting_structure": "a calculated one from the Alexandria database"}, "values": {"sites": {"Sr": {"Vzz_1e21_V_per_m2": 2.01, "asymmetry": 0.62, "isotope": "87Sr", "quadrupole_coupling_size_MHz": 14.8, "highest_NQR_line_MHz": 2.39}, "Pt1": {"Vzz_1e21_V_per_m2": -20.1, "asymmetry": 0.14, "Vzz_axis": "at 23° to its shortest bond (to Si)"}, "Pt2": {"Vzz_1e21_V_per_m2": -22.5, "asymmetry": 0.28, "Vzz_axis": "at 35° to its shortest bond (to Si)"}, "Sn": {"Vzz_1e21_V_per_m2": -18.7, "asymmetry": 0.13}, "Si": {"Vzz_1e21_V_per_m2": -3.77, "asymmetry": 0.08}}}, "ground_state": {"method": "r²SCAN", "program": "dft", "energy_above_hull_meV_per_atom": 84, "magnetic_order": "none"}, "notes_on_the_results": {"notes": ["By Löwdin's projections in the DFT code, Pt1's d orbitals hold 9.09 electrons, and dxy + dx²−y² − (dxz + dyz)/2 − dz² is +0.22, with z along the axis of Vzz; Pt2's d orbitals hold 9.11 electrons, and dxy + dx²−y² − (dxz + dyz)/2 − dz² is +0.17, with z along the axis of Vzz. These counts move charge from anions to cations, so they compare only between sites with like neighbours, and to about 0.03 electron. A positive imbalance makes Vzz more positive, but uneven p orbitals, which aren't counted, often outweigh it.", "The gradient at Pt1 and Pt2 is what is left of large parts that cancel.", "At Sr, Sn and Si, a coarser mesh of k-points may change the gradient by up to a quarter, or by 0.04 × 10²¹ V/m² where it is small.", "We haven't compared a gradient at Pt1 and Pt2 with measurement, so the known error doesn't cover it."]}, "run_times": {"this_property": ["r²SCAN single point with electric field gradients (10 atoms, 2,025 k-points): 1.8 min on 16 vCPUs (Intel Xeon).", "r²SCAN single point with electric field gradients on a coarser k-mesh as a check (10 atoms, 900 k-points): 5.1 min on 4 vCPUs (Intel Xeon).", "r²SCAN single point (10 atoms, 486 k-points): 23 s on 16 vCPUs (Intel Xeon).", "Together these used 55 vCPU-minutes."]}}